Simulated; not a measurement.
{"formula": "Sc2Hf2O7", "space_group": "C2/m", "property": "spin–orbit splittings at the band edges", "method": {"name": "r²SCAN with spin–orbit coupling", "program": "dft", "known_error": "In our tests on 11 semiconductors with no atom heavier than tellurium, r²SCAN's split-off energies were typically 5% under the measured ones (in Carrier and Wei, arXiv:cond-mat/0403409), while its gaps are usually too narrow, and its spin splittings have had only one test against measurement (Sakano et al., arXiv:1205.3005)."}, "notes": ["The bands, and so the gap, were made self-consistent with spin–orbit coupling, with no atom moved.", "The crystal has an inversion, which with time reversal keeps every level twofold, so no band's spins are split.", "Coordinates of k are in the reciprocal axes of the conventional cell.", "The remaining notes are on the crystal's structure and ground state.", "The gap in r²SCAN is typically 20 to 30% too narrow, by our tests."], "structure": {"cell": {"a": 6.655, "b": 8.94, "c": 5.448, "beta": 100.46}, "sites": [["Sc", "4g", 0, 0.3106, 0], ["Hf", "4i", 0.2584, 0, 0.3964], ["O", "2c", 0, 0, 0.5], ["O", "4i", 0.443, 0, 0.7411], ["O", "8j", 0.2284, 0.1831, 0.1952]], "relaxed_in": "r²SCAN", "starting_structure": "a calculated one from the Alexandria database"}, "values": {"r²SCAN_gap_without_the_coupling_eV": 5.0, "r²SCAN_gap_with_the_coupling_eV": 5.0, "valence_top_at": "near k = (0, 0.99, 0.49)", "conduction_bottom_at": "zone-boundary point k = (0, 1, 0)", "valence_spin_splitting_meV": 0, "valence_spin_splitting_coefficient_α_eV_Å": 0, "conduction_spin_splitting_meV": 0, "conduction_spin_splitting_coefficient_α_eV_Å": 0}, "ground_state": {"method": "r²SCAN", "program": "dft", "energy_above_hull_meV_per_atom": 169, "magnetic_order": "none"}, "notes_on_the_results": {"notes": ["Without the coupling, neither edge is a threefold level that lies clear of the other bands, so no split-off energy is given."]}, "run_times": {"this_property": ["r²SCAN+SOC single point with band energies (11 atoms, 64 k-points, with a search for the band edges over many further k-points): 12 s on 16 vCPUs (AMD EPYC)."]}}